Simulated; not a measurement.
{"formula": "KGdThTe6", "space_group": "Amm2", "property": "relaxed structure and formation energy", "method": {"name": "r²SCAN+rVV10", "program": "our DFT code"}, "notes": ["A learned potential took the relaxation's first steps, and DFT finished it. No distortion of lower symmetry was looked for, except any that an order of spins or orbitals brings, so the crystal may be unstable against one.", "The values with spin–orbit coupling rest on a further run, with no atom moved and the spins started along c. All the others leave it out. In our tests on ThN and ThTe, the coupling raised the formation energy by 0.01 eV per atom in our DFT code, but by 0.06 and 0.03 in VASP.", "The hull is built from a list of measured and predicted phases of these elements, in the same method. Most of those were relaxed by a learned potential and then loosely by DFT, which in a few left the potential's cell as it was.", "In our tests the cohesive energies of Th to Cm missed by up to 1 eV per atom.", "A label such as Te1 counts that element's sites, in the structure's order.", "Our list of phases has no other structure of this formula, so none was compared.", "Thorium has no stable isotope, so this crystal is radioactive.", "r²SCAN+rVV10 can choose the wrong magnetic order, or give one to a crystal that really has none."], "caution": "Some of these results are doubtful; see the notes after them.", "values": {"formation_energy_eV_per_atom": -1.214, "energy_above_hull_meV_per_atom": 37, "cohesive_energy_eV_per_atom": 4.17, "band_gap_eV": 0.09, "gap_is_direct": false, "least_direct_gap_eV": 0.31, "density_g_per_cm3": 6.15, "volume_Å3_per_atom": 35.81, "magnetic_order": "ferromagnetic", "kind_of_order_is_decided_in_this_method": false, "net_moment_μB_per_formula_unit": 7.0, "formation_energy_with_spin_orbit_eV_per_atom": -1.208, "band_gap_with_spin_orbit_eV": 0.0, "dimensions_of_bonding": 3, "is_polar": true, "nearest_neighbours_Å": {"Te–Te": 2.78, "Th–Te": 3.12, "Gd–Te": 3.16, "K–Te": 3.59}, "neighbours": {"K": "8 Te (4 at 3.59 and 4 at 3.63 Å)", "Gd": "8 Te (2 at 3.16, 4 at 3.21 and 2 at 3.25 Å)", "Th": "8 Te (2 at 3.12, 2 at 3.23 and 4 at 3.25 Å)", "Te1": "2 Gd at 3.16 Å and 2 Th at 3.23 Å", "Te2": "2 Th at 3.12 Å and 2 Gd at 3.25 Å", "Te3": "1 Te at 2.79 Å, 2 Gd at 3.21 Å and 2 K at 3.59 Å", "Te4": "1 Te at 2.78 Å, 2 Th at 3.25 Å and 2 K at 3.63 Å"}, "lowest_mixture_of_other_formulas": [{"formula": "KTh2Te6", "space_group": "Immm", "share_of_atoms": 0.5, "formation_energy_eV_per_atom": -1.287, "structure_is_by_analogy": true}, {"formula": "GdTe3", "space_group": "Cmcm", "share_of_atoms": 0.222, "formation_energy_eV_per_atom": -1.089, "structure_is_by_analogy": true}, {"formula": "KGdTe4", "space_group": "P4/nbm", "share_of_atoms": 0.167, "formation_energy_eV_per_atom": -1.1, "structure_is_from": "the Materials Project"}, {"formula": "KGdTe2", "space_group": "R-3m", "share_of_atoms": 0.111, "formation_energy_eV_per_atom": -1.638, "structure_is_from": "the Materials Project"}], "energy_above_that_mixture_meV_per_atom": 37}, "structure": {"cell": {"a": 6.201, "b": 4.425, "c": 23.496}, "sites": [["K", "2a", 0, 0, 0], ["Gd", "2a", 0, 0, 0.1841], ["Th", "2b", 0.5, 0, 0.8192], ["Te", "2a", 0, 0, 0.7799], ["Te", "2b", 0.5, 0, 0.2257], ["Te", "4c", 0.2247, 0, 0.6048], ["Te", "4c", 0.2758, 0, 0.4015]], "relaxed_in": "r²SCAN+rVV10", "before_relaxation": {"source": "a calculated one, made by putting other elements into a structure from the Materials Project or the Crystallography Open Database and relaxing it with the learned potential PET-OMat", "space_group": "Amm2", "cell": {"a": 6.253, "b": 4.442, "c": 23.995}, "sites": [["K", "2a", 0, 0, 0], ["Gd", "2a", 0, 0, 0.1873], ["Th", "2b", 0.5, 0, 0.8226], ["Te", "2a", 0, 0, 0.7808], ["Te", "2b", 0.5, 0, 0.2286], ["Te", "4c", 0.2243, 0, 0.6101], ["Te", "4c", 0.2619, 0, 0.3982]]}}, "notes_on_the_results": {"notes": ["Through its 8 Te, Gd shares faces with 2 Gd, edges with 4 Th, and corners with 2 Gd. Through its 8 Te, Th shares faces with 2 Th, edges with 4 Gd, and corners with 2 Th. That count leaves out K.", "The formation energy is relative to bcc K, ferromagnetic hcp Gd, fcc Th and trigonal Te.", "The magnetic order is undecided, since the lowest states are too close to rank with confidence.", "The band gap is indirect, from a point near k = (0, 0.04, 1) to a point near k = (0.5, 0.21, 1). Both edges of the gap belong to the majority spin. The least direct gap within one spin lies at the zone-boundary point k = (0.5, 0, 1). Here k is in the reciprocal axes of the conventional cell.", "With spin–orbit coupling it has no gap, as the valence and conduction bands, of both spins together, touch.", "In r²SCAN+rVV10, a gap as narrow as this crystal's is often half the real one, or less."], "on_the_method": {"known_error": "On compounds with a large volume per atom in our tests, it missed measured formation enthalpies by 0.06 eV per atom and volumes by 1.7% on average. Its competing phases and elements may have used any of our builds. Put on one zero, their energies agreed within 0.13 meV per atom in nine of ten, but about one magnetic run in fifty ended in another state."}}, "run_times": {"relaxation_and_ground_state": ["The learned potential PET-OMat, first guess at the structure, which DFT may not use (9 atoms): 18 s on 4 vCPUs (AMD EPYC).", "Our DFT code, r²SCAN+rVV10 single point (9 atoms, 36 k-points, spin-polarised): 31 s on 4 vCPUs (Intel Xeon).", "Our DFT code, r²SCAN+rVV10 single point, 8 runs (spin-polarised, light settings): from 16 s (9 atoms, 189 k-points) to 84 s (18 atoms, 100 k-points) on 16 vCPUs (Intel Xeon), summing to 5.6 min.", "Our DFT code, r²SCAN+rVV10 relaxation, 3 runs (spin-polarised): from 58 s (9 atoms, 120 k-points, 7 steps) to 3.2 min (18 atoms, 168 k-points, 8 steps) on 16 vCPUs (Intel Xeon), summing to 5.6 min.", "Our DFT code, r²SCAN+rVV10 single point with band energies, 3 runs (9 atoms, 336 k-points, spin-polarised): from 37 s (bands at 33 k-points) to 59 s (bands at 26 k-points) on 16 vCPUs (Intel Xeon), summing to 2.3 min.", "Our DFT code, r²SCAN+rVV10 single point with band energies (9 atoms, 40 k-points, bands at 13 k-points, spin-polarised): 61 s on 4 vCPUs (Intel Xeon).", "Our DFT code, r²SCAN+rVV10+SOC single point with band energies (9 atoms, 40 k-points, bands at 13 k-points): 33 s on 16 vCPUs (Intel Xeon).", "Together these used 3.9 vCPU-hours."]}}